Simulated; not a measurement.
{"formula": "Sc5ZrP6", "space_group": "C2/m", "property": "Bader charges", "method": {"name": "r²SCAN, with Bader's analysis of the density", "program": "our DFT code", "known_error": "In our tests on over 100 crystals, our DFT code's and VASP's mean charges of an element differed by 0.01 e in the median, and by about 0.3 e at most, in perchlorates, where our DFT code's match a calculation with all the electrons."}, "notes": ["A Bader charge is not an oxidation state: in a salt it's usually smaller, and in an alloy it also counts how the atoms share the space.", "Our own script averages the atoms' charges, and gives any maximum of the density on a bond between two like atoms of a non-metal or metalloid to those atoms.", "Electrons between the atoms, as in an electride, count as an atom's unless the density has a maximum there."], "structure": {"cell": {"a": 6.501, "b": 11.257, "c": 6.502, "beta": 109.44}, "sites": [["Sc", "2a", 0, 0, 0], ["Sc", "4g", 0, 0.3332, 0], ["Sc", "4h", 0, 0.1667, 0.5], ["Zr", "2d", 0, 0.5, 0.5], ["P", "4i", 0.2504, 0, 0.7497], ["P", "8j", 0.2502, 0.1665, 0.25]], "relaxed_in": "r²SCAN", "starting_structure": "a calculated one from the Alexandria database"}, "values": {"mean_charges_e": {"Sc": 1.7, "Zr": 1.88, "P": -1.73}, "mean_basin_volumes_Å3": {"Sc": 10.5, "Zr": 13.4, "P": 26.4}}, "ground_state": {"method": "r²SCAN", "program": "our DFT code", "energy_above_hull_meV_per_atom": 0, "magnetic_order": "none"}, "run_times": {"this_property": ["Our DFT code, r²SCAN single point with Bader charges (12 atoms, 448 k-points): 14 s on 16 vCPUs (AMD EPYC)."]}}